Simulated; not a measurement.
{"formula": "Cu2InAlSe2S2", "space_group": "C2", "property": "infrared spectrum", "method": {"name": "r²SCAN, from the harmonic vibrations at Γ and the Born charges", "program": "dft", "known_error": "In our tests of r²SCAN on 200 measured infrared and Raman lines of 41 crystals, half of the frequencies were within 1.6% and nine in ten within 7%, soft ones worst, but no intensity was compared with a measurement."}, "notes": ["By symmetry, the optical modes are 9A + 12B, seen in both Raman and infrared spectra.", "Only a few kinds of bond are examined in naming a mode's motion, so it may also stretch others.", "The lines are at their harmonic, transverse frequencies. Stability away from Γ wasn't calculated. Intensities are areas, averaged over directions and for a mole of the formula as it's written. A relative one has the largest as 100. Brackets give the direction of the field that is absorbed. Only the main shares of the kinetic energy are given.", "The remaining notes are on the crystal's structure and ground state.", "r²SCAN puts Cu's and Ag's filled d levels too high, so such a compound's gap is typically 0.6 to 1.1 eV too narrow, and can close."], "caution": "Some of these results are doubtful; see the notes after them.", "values": {"infrared_active_lines": 21, "strongest_line_cm-1": 410, "its_intensity_km_per_mol": 445, "total_intensity_km_per_mol": 1936, "highest_polar_longitudinal_frequency_cm-1": 432, "lines": [{"frequency_cm-1": 62, "symmetry": "B (⊥ b)", "relative_intensity": 0, "raman_active": true, "kinetic_energy": "Cu 59%, Se 19%, In 16%"}, {"frequency_cm-1": 71, "symmetry": "B (⊥ b)", "relative_intensity": 0, "raman_active": true, "kinetic_energy": "Cu 64%"}, {"frequency_cm-1": 80, "symmetry": "A (∥ b)", "relative_intensity": 2, "raman_active": true, "kinetic_energy": "Cu 40%, In 38%, Se 17%"}, {"frequency_cm-1": 92, "symmetry": "B (⊥ b)", "relative_intensity": 0, "raman_active": true, "kinetic_energy": "Cu 32%, In 31%, Se 29%"}, {"frequency_cm-1": 96, "symmetry": "A (∥ b)", "relative_intensity": 0, "raman_active": true, "kinetic_energy": "Cu 73%, Se 16%"}, {"frequency_cm-1": 106, "symmetry": "B (⊥ b)", "relative_intensity": 2, "raman_active": true, "kinetic_energy": "Cu 45%, In 28%"}, {"frequency_cm-1": 138, "symmetry": "B (⊥ b)", "relative_intensity": 7, "raman_active": true, "kinetic_energy": "Cu 59%, Se 29%"}, {"frequency_cm-1": 166, "symmetry": "B (⊥ b)", "relative_intensity": 12, "raman_active": true, "kinetic_energy": "Cu 44%, Se 35%"}, {"frequency_cm-1": 171, "symmetry": "A (∥ b)", "relative_intensity": 13, "raman_active": true, "kinetic_energy": "Se 46%, Cu 36%"}, {"frequency_cm-1": 178, "symmetry": "A (∥ b)", "relative_intensity": 5, "raman_active": true, "kinetic_energy": "Se 80%, Cu 18%"}, {"frequency_cm-1": 183, "symmetry": "B (⊥ b)", "relative_intensity": 3, "raman_active": true, "kinetic_energy": "Se 33%, Cu 26%, S 22%"}, {"frequency_cm-1": 207, "symmetry": "A (∥ b)", "relative_intensity": 13, "raman_active": true, "kinetic_energy": "Se 75%, In 18%"}, {"frequency_cm-1": 222, "symmetry": "B (⊥ b)", "relative_intensity": 23, "raman_active": true, "kinetic_energy": "Se 60%, In 34%"}, {"frequency_cm-1": 265, "symmetry": "B (⊥ b)", "relative_intensity": 11, "raman_active": true, "kinetic_energy": "S 80%, Cu 16%", "motion": "stretches Cu–S"}, {"frequency_cm-1": 267, "symmetry": "A (∥ b)", "relative_intensity": 15, "raman_active": true, "kinetic_energy": "S 90%", "motion": "stretches Cu–S"}, {"frequency_cm-1": 271, "symmetry": "A (∥ b)", "relative_intensity": 4, "raman_active": true, "kinetic_energy": "S 50%, Al 24%, Se 24%"}, {"frequency_cm-1": 297, "symmetry": "B (⊥ b)", "relative_intensity": 43, "raman_active": true, "kinetic_energy": "S 82%"}, {"frequency_cm-1": 313, "symmetry": "A (∥ b)", "relative_intensity": 11, "raman_active": true, "kinetic_energy": "S 89%"}, {"frequency_cm-1": 356, "symmetry": "B (⊥ b)", "relative_intensity": 76, "raman_active": true, "kinetic_energy": "Al 83%, Se 16%"}, {"frequency_cm-1": 387, "symmetry": "A (∥ b)", "relative_intensity": 95, "raman_active": true, "kinetic_energy": "Al 56%, S 41%", "motion": "stretches Al–S"}, {"frequency_cm-1": 410, "symmetry": "B (⊥ b)", "relative_intensity": 100, "raman_active": true, "kinetic_energy": "Al 59%, S 41%", "motion": "stretches Al–S"}]}, "structure": {"cell": {"a": 7.822, "b": 11.093, "c": 5.544, "beta": 134.79}, "sites": [["Cu", "2a", 0, 0, 0], ["Cu", "2b", 0, 0.7211, 0.5], ["In", "2a", 0, 0.4867, 0], ["Al", "2b", 0, 0.2293, 0.5], ["Se", "4c", 0.2315, 0.8518, 0.9993], ["S", "4c", 0.2331, 0.1162, 0.478]], "relaxed_in": "r²SCAN", "starting_structure": "a calculated one from the Open Quantum Materials Database"}, "ground_state": {"method": "r²SCAN", "program": "dft", "energy_above_hull_meV_per_atom": 45, "magnetic_order": "none"}, "notes_on_the_results": {"notes": ["The second strongest line, at 387 cm⁻¹, is 95% as strong as the strongest, so a small error could make them change places.", "The Born charges, as means over directions and each element's atoms, are 0.83 for Cu, 2.90 for In, 2.55 for Al, −1.68 for Se and −1.87 for S. A line's dipole needn't follow from the mean Born charges, since their principal values run from −2.40 to −1.13 for Se and from −2.72 to −1.24 for S."]}, "run_times": {"this_property": ["r²SCAN DFPT Γ-point phonons, permittivity and Born charges with their ground state (8 atoms, 128 k-points, 432-point k-mesh for the density and further k-points of its own for the field's response): 2.0 min on 16 vCPUs (AMD EPYC)."]}}